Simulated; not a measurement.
{"formula": "Ge2N3H", "space_group": "Cmc2_1", "property": "effective masses", "method": {"name": "r²SCAN without spin–orbit coupling or phonons, as the bare bands' conductivity masses, averaged over each edge's carriers at 300 K", "program": "The DFT code and BoltzTraP2 26.3.1", "known_error": "In our tests against HSE06 with spin–orbit coupling, r²SCAN's mean masses were 8% off for the electrons of 12 semiconductors and 13% off for the holes of nine, which were mostly too light."}, "notes": ["A carrier's mass is the harmonic mean over directions.", "The distance to the next band is the least at one k-point, among the states within 0.1 eV of the edge.", "Coordinates of k are in the reciprocal axes of the conventional cell.", "The remaining notes are on the crystal's structure and ground state.", "The gap in r²SCAN is typically 20 to 30% too narrow, by our tests."], "values": {"electron_mass_mₑ": 0.31, "electron_masses_by_direction_mₑ": {"along c": 0.29, "along b": 0.32, "along a": 0.33}, "electron_density_of_states_mass_mₑ": 0.31, "effective_density_of_conduction_states_at_300_K_per_cm3": 4.3e+18, "conduction_bottom_at": "Γ", "distance_to_the_next_conduction_band_eV": 1.81, "hole_mass_mₑ": 1.8, "hole_masses_by_direction_mₑ": {"along c": 1.7, "along b": 1.9, "along a": 1.9}, "hole_density_of_states_mass_mₑ": 2.4, "effective_density_of_valence_states_at_300_K_per_cm3": 9.4e+19, "valence_top_at": "near k = (1, 0.07, 0)", "distance_to_the_next_valence_band_eV": 0.0}, "structure": {"cell": {"a": 9.667, "b": 5.655, "c": 5.077}, "sites": [["Ge", "8b", 0.1719, 0.1648, 0], ["N", "4a", 0, 0.2836, 0.0678], ["N", "8b", 0.2021, 0.1286, 0.6462], ["H", "4a", 0, 0.3897, 0.23]], "relaxed_in": "r²SCAN", "starting_structure": "a calculated one, made by putting other elements into a structure from the Materials Project or the Crystallography Open Database and relaxing it with the learned potential PET-OMat"}, "ground_state": {"method": "r²SCAN", "program": "dft", "energy_above_hull_meV_per_atom": 0, "magnetic_order": "none"}, "run_times": {"this_property": ["r²SCAN single point with band energies, 3 runs (12 atoms, 72 k-points): from 6 s (bands at 1 k-point) to 18 s (bands at 84 k-points) on 4 vCPUs, summing to 40 s.", "r²SCAN single point with band energies, 4 runs (12 atoms, 72 k-points): from 7 s (bands at 241 k-points) to 16 s (bands at 285 k-points) on 16 vCPUs (AMD EPYC), summing to 45 s.", "BoltzTraP2, band interpolation and Boltzmann transport (12 atoms, 5 bands, 642 irreducible k-points): 36 s on 4 vCPUs (AMD EPYC).", "Together these used 17 vCPU-minutes."]}}